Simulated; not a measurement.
{"formula": "AuSn3Te2", "space_group": "I4/mmm", "property": "relaxed structure and formation energy", "method": {"name": "r²SCAN+rVV10", "program": "dft"}, "notes": ["A learned potential took the relaxation's first steps, and DFT finished it. No distortion of lower symmetry was looked for, except any that an order of spins or orbitals brings, so the crystal may be unstable against one.", "The values with spin–orbit coupling rest on a further run, with no atom moved. All the others leave it out.", "The hull is built from a list of measured and predicted phases of these elements, in the same method. Most of those were relaxed by a learned potential and then loosely by DFT, which in a few left the potential's cell as it was.", "In our tests the cohesive energies of 22 transition metals missed by 0.4 eV per atom on average, and a compound carries its elements' errors in proportion.", "The states at the Fermi level are averaged over about 0.1 eV.", "A label such as Sn1 counts that element's sites, in the structure's order.", "The formation energy is relative to fcc Au, grey Sn and trigonal Te.", "Our list of phases has no other structure of this formula, so none was compared."], "structure": {"cell": {"a": 4.289, "c": 18.23}, "sites": [["Au", "2a", 0, 0, 0], ["Sn", "2b", 0, 0, 0.5], ["Sn", "4e", 0, 0, 0.1514], ["Te", "4e", 0, 0, 0.3264]], "relaxed_in": "r²SCAN+rVV10", "before_relaxation": {"source": "a calculated one from the Alexandria database", "space_group": "I4/mmm", "cell": {"a": 4.344, "c": 18.499}, "sites": [["Au", "2a", 0, 0, 0], ["Sn", "2b", 0, 0, 0.5], ["Sn", "4e", 0, 0, 0.1517], ["Te", "4e", 0, 0, 0.3261]]}}, "values": {"formation_energy_eV_per_atom": -0.158, "energy_above_hull_meV_per_atom": 77, "cohesive_energy_eV_per_atom": 3.36, "band_gap_eV": 0.0, "states_at_fermi_level_per_eV_per_atom": 0.35, "unenhanced_sommerfeld_coefficient_mJ_per_K2_per_mol_of_atoms": 0.84, "density_g_per_cm3": 8.0, "volume_Å3_per_atom": 27.95, "magnetic_order": "none", "formation_energy_with_spin_orbit_eV_per_atom": -0.148, "band_gap_with_spin_orbit_eV": 0.0, "states_at_fermi_level_with_spin_orbit_per_eV_per_atom": 0.38, "dimensions_of_bonding": 3, "is_polar": false, "nearest_neighbours_Å": {"Au–Sn": 2.76, "Sn–Te": 3.06}, "neighbours": {"Au": "6 Sn (2 at 2.76 and 4 at 3.03 Å) [octahedron]", "Sn1": "4 Au at 3.03 Å and 2 Te at 3.17 Å", "Sn2": "1 Au at 2.76 Å and 5 Te (4 at 3.06 and 1 at 3.19 Å)", "Te": "6 Sn (4 at 3.06, 1 at 3.17 and 1 at 3.19 Å) [TeSn₆ octahedron, angles 82 to 98°]"}, "lowest_mixture_of_other_formulas": [{"formula": "SnTe", "space_group": "Fm-3m", "share_of_atoms": 0.667, "formation_energy_eV_per_atom": -0.283, "structure_is_from": "the Materials Project"}, {"formula": "AuSn", "space_group": "P6_3/mmc", "share_of_atoms": 0.333, "formation_energy_eV_per_atom": -0.135, "structure_is_from": "the Materials Project"}], "energy_above_that_mixture_meV_per_atom": 77}, "notes_on_the_results": {"notes": ["Through its 2 Te, Sn1 shares corners with 10 Sn (Sn–Te–Sn 82 to 180°). Through its 5 Te, Sn2 shares edges with 8 Sn, and corners with 9 Sn (Sn–Te–Sn 82 to 180°). That count leaves out Au.", "No lower state came from starting with parallel or opposed spins."], "on_the_method": {"known_error": "On compounds with a large volume per atom in our tests, it missed measured formation enthalpies by 0.06 eV per atom and volumes by 1.7% on average. Its competing phases and elements may have used any of our builds. Put on one zero, their energies agreed within 0.13 meV per atom in nine of ten, but about one magnetic run in fifty ended in another state."}}, "run_times": {"relaxation_and_ground_state": ["The learned potential PET-MAD, first guess at the structure, which DFT may not use (6 atoms): 11 s on 4 vCPUs (AMD EPYC).", "r²SCAN+rVV10 single point, 7 runs: from 7 s (6 atoms, 243 k-points, light settings) to 21 s (12 atoms, 100 k-points, spin-polarised, light settings) on 4 vCPUs (AMD EPYC), summing to 79 s.", "r²SCAN+rVV10 single point, 2 runs (12 atoms, 100 k-points, spin-polarised, light settings): 10 to 12 s each on 16 vCPUs (AMD EPYC).", "r²SCAN+rVV10 relaxation (6 atoms, 243 k-points, 7 steps): 20 s on 4 vCPUs (AMD EPYC).", "r²SCAN+rVV10 relaxation (6 atoms, 512 k-points, 5 steps): 10 s on 16 vCPUs (AMD EPYC).", "r²SCAN+rVV10 single point with band energies (6 atoms, 243 k-points, bands at 127 k-points): 14 s on 4 vCPUs (AMD EPYC).", "r²SCAN+rVV10 single point with density of states (6 atoms, 147 k-points, 1,176-point k-mesh for the density of states): 18 s on 4 vCPUs (AMD EPYC).", "r²SCAN+rVV10+SOC single point with density of states (6 atoms, 147 k-points, 1,176-point k-mesh for the density of states): 17 s on 16 vCPUs (AMD EPYC).", "Together these used 23 vCPU-minutes."]}}